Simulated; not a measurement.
{"material": "amorphous Ge₂₁In₁₅Te₆₄", "nominal_atomic_percent": {"Ge": 21.0, "In": 15.0, "Te": 64.0}, "how_its_cells_were_made": "A learned potential (a NEP) cooled 6 melts of about 100 atoms (starting temperature 1200 K) at 0.7 to 2.1 K/ps, under 0.3 GPa, and another, PET-MAD, annealed them. VASP, in r²SCAN+rVV10 without spin, then relaxed each glass's atoms and volume at 0 K. The melts were cooled under a load, which was chosen to bring six trial glasses near their measured densities. So fast a quench leaves more disorder than a real glass has, and the composition may really crystallise or unmix.", "cell": "Number 5 of 6. One cell's values scatter about the glass's.", "atoms_in_the_cell": {"Ge": 21, "In": 16, "Te": 65}, "structure": {"method": "A learned potential's quench, last relaxed in r²SCAN+rVV10 by our DFT code.", "cubic_cell_side_angstrom": 15.154, "positions_angstrom": {"Ge": [[8.91, 2.82, 11.66], [13.55, 14.54, 5.09], [5.7, 12.38, 2.66], [1.27, 15.04, 10.86], [13.68, 4.79, 14.49], [1.26, 2.39, 13.16], [4.05, 7.81, 9.76], [12.1, 4.02, 10.95], [5.65, 13.27, 5.01], [10.04, 13.76, 10.21], [14.15, 8.84, 3.96], [7.21, 4.86, 2.01], [2.92, 13.96, 9.29], [6.82, 0.43, 8.06], [0.1, 9.19, 14.74], [11.2, 11.01, 13.86], [1.12, 13.36, 7.69], [7.73, 9.93, 11.29], [7.65, 1.89, 14.94], [7.87, 2.84, 3.41], [3.24, 11.14, 14.92]], "In": [[10.59, 7.11, 13.14], [14.88, 3.83, 2.62], [1.52, 10.7, 11.11], [4.05, 3.25, 0.96], [7.6, 10.19, 0.17], [7.96, 11.96, 7.27], [0.93, 7.21, 7.06], [3.91, 4.73, 4.54], [12.86, 0.88, 9.07], [4.55, 1.53, 11.99], [12.12, 11.85, 2.03], [12.7, 5.43, 5.57], [1.84, 13.75, 3.86], [6.64, 5.83, 7.36], [6.85, 8.35, 4.32], [10.53, 8.35, 5.14]], "Te": [[0.18, 0.6, 7.42], [10.0, 0.77, 0.09], [4.23, 1.15, 9.17], [3.35, 5.31, 9.71], [3.45, 13.2, 1.52], [11.62, 1.26, 4.58], [2.6, 8.81, 0.61], [0.9, 11.77, 13.85], [12.86, 3.66, 8.54], [8.58, 6.99, 2.55], [12.87, 9.9, 6.12], [7.07, 0.57, 12.74], [14.77, 14.92, 2.73], [6.02, 1.36, 1.8], [13.94, 13.95, 11.02], [9.14, 12.01, 12.64], [12.29, 7.1, 3.24], [3.94, 12.1, 10.74], [13.34, 7.26, 7.7], [14.64, 11.89, 9.31], [8.53, 2.4, 8.97], [2.3, 2.69, 3.08], [3.97, 0.08, 4.99], [14.82, 3.67, 5.45], [9.49, 6.42, 7.04], [14.48, 2.27, 14.96], [2.35, 9.27, 8.35], [9.39, 14.66, 2.49], [7.54, 13.12, 0.91], [9.99, 5.53, 10.8], [0.1, 6.12, 0.94], [2.44, 15.12, 13.27], [1.24, 11.72, 5.7], [7.89, 8.07, 13.33], [5.54, 11.57, 13.71], [7.36, 13.57, 9.79], [11.46, 1.63, 11.84], [5.55, 9.79, 2.22], [14.13, 5.34, 11.99], [12.53, 13.09, 14.71], [0.65, 2.39, 10.6], [14.68, 10.63, 2.21], [6.52, 8.27, 9.11], [6.25, 3.36, 5.5], [5.25, 11.37, 6.69], [3.51, 3.88, 13.4], [9.77, 9.07, 9.66], [10.85, 14.76, 7.66], [7.52, 4.46, 14.53], [3.78, 8.23, 12.34], [11.72, 12.31, 4.74], [10.42, 9.79, 0.93], [1.03, 8.05, 12.01], [4.75, 5.8, 1.89], [8.04, 14.25, 5.5], [1.98, 4.58, 7.22], [4.72, 7.28, 5.81], [11.13, 4.96, 14.92], [6.15, 4.0, 9.53], [8.73, 10.4, 4.74], [12.49, 9.15, 12.55], [10.18, 4.16, 5.56], [10.52, 11.55, 8.57], [1.32, 7.83, 4.36], [12.21, 2.77, 2.31]]}}, "density": {"method": "The volume that VASP's r²SCAN+rVV10 gave after the learned potential's quench.", "known_error": "It was about 4% under the measured density in 32 chalcogenide glasses and films.", "g_per_cm3": 5.56}, "thermal_conductivity": {"method": "Calculated by the harmonic theory of Allen and Feldman, in r²SCAN+rVV10 without spin, by our plane-wave PAW DFT code. That relaxed the cell's atoms again at its volume, to 0.003 eV/Å, and found its force constants by perturbation theory, at 300 eV and Γ. They were interpolated to 4×4×4 wavevectors, with the long-ranged forces of the Born charges. A mode's diffusivity sums its couplings to the others by the heat flux, and we gave that sum's delta function a Gaussian's standard deviation of 0.29 meV, which is four spacings of the lower half of the modes. The modes have Bose–Einstein statistics, and the structure is frozen at every temperature. Anharmonicity, the long free paths of sound waves, any electrons' heat and a film's interfaces are left out.", "known_error": "It usually reads low, and it failed its check on changes. For about 35 chalcogenide glasses and films at room temperature, it gave a median of about 0.75 of the measured value, and 0.6 to 1.15 for eight in ten. Most bulk selenides read about 0.7, as did Ge₂Sb₂Te₅, the best-measured film, while one laboratory's films and two Te-rich glasses mostly read high. It followed the changes among bulk Ge–Ga–Se glasses, but among like tellurides it did worse than assuming none. Other temperatures are unchecked, and many such glasses soften or crystallise below 600 K.", "at_300_k_w_per_m_k": 0.131, "along_x_y_and_z_at_300_k_w_per_m_k": [0.139, 0.117, 0.137], "by_temperature_w_per_m_k": {"100 K": 0.123, "150 K": 0.128, "200 K": 0.129, "250 K": 0.13, "300 K": 0.131, "400 K": 0.131, "500 K": 0.131, "600 K": 0.132}}, "dielectric_response": {"method": "Perturbation theory in r²SCAN+rVV10 by our DFT code, on one shifted k-point, with the ions' part from the harmonic modes at Γ. One soft mode can dominate that part in a cell.", "known_error": "These weren't checked against measurements, and defect levels in a quenched cell's gap can inflate them. In 99 chalcogenide cells the electronic constant was a median 6% above that of a method in VASP, and the static one 9%. In this cell, the program warned that the k-points may be too few for this response.", "electronic_dielectric_constant": 15.6, "static_dielectric_constant": 28.1, "mean_born_charges_e": {"Ge": 2.12, "In": 3.12, "Te": -1.45}}, "notes_on_the_results": {"remarks": ["1 of the 6 melts showed Bragg peaks at first, and ended amorphous only when cooled again, faster."]}, "run_times": ["r²SCAN+rVV10 relaxation, perturbation theory with a field and Allen–Feldman sums in our DFT code (102 atoms): 2,412 s on 16 vCPUs (AMD EPYC)."]}